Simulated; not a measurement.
{"formula": "Gd2Hf2O5S2", "space_group": "I4/mmm", "property": "lattice thermal conductivity", "of": {"temperature_K": 300}, "method": {"name": "the phonons' Boltzmann equation with three-phonon, four-phonon and isotope scattering but none by spins, and wave-like tunnelling between branches, on forces from r²SCAN", "program": "The DFT code, phono3py 4.13 and FourPhonon 1.3, with our own scripts for the force constants", "known_error": "In our test of r²SCAN near 300 K on 44 crystals that are bonded in three dimensions, it lay typically 13% above single crystals' measured values and 50% above polycrystals', and one in ten was off by a factor of 2. None of those was a metal or a magnet, or held hydrogen."}, "notes": ["The crystal is taken as perfectly ordered, and any mixing of its elements on one kind of site, as in a solid solution, would usually lower the conductivity, and greatly if their masses differ widely.", "The conductivity is a mean over directions, for the perfect lattice as it is at 0 K, whether or not that survives to this temperature.", "The force constants were fitted to the forces in 42 randomly displaced supercells, with Born charges found by perturbation theory with PBEsol, on the crystal as relaxed in that.", "The strongest bonds set the cubic forces' share, which says little of a loosely held atom.", "The carriers' medians are weighted by the heat that each mode carries, and that of the free path needn't be the product of the other two. These medians follow whichever modes still carry the heat, so more scattering can raise them.", "The carriers' speed along a direction is only its part that way, and the figures that name no direction are of the mean.", "Branches are counted from the lowest at each wavevector.", "The phonons' mesh has 726 wavevectors, and a listed mode's share of the heat is that of all its equivalent wavevectors together. The modes nearest Γ also stand for the longer waves that the mesh misses, so their shares, and those of the lowest frequencies, depend on the mesh.", "Tunnelling between branches is in the conductivity, and is left out of the shares of the heat and of the medians.", "The heat capacity and the diffusivity too are the vibrations' alone.", "Wavevectors q are in the reciprocal axes of the conventional cell.", "The values leave out spin–orbit coupling.", "The remaining notes are on the crystal's structure and ground state.", "The gap in r²SCAN is typically 20 to 30% too narrow, by our tests.", "r²SCAN can choose the wrong magnetic order, or give one to a crystal that really has none."], "caution": "Some of these results are doubtful; see the notes after them.", "structure": {"cell": {"a": 3.935, "c": 23.741}, "sites": [["Gd", "4e", 0, 0, 0.3282], ["Hf", "4e", 0, 0, 0.0817], ["O", "2a", 0, 0, 0], ["O", "8g", 0, 0.5, 0.106], ["S", "4e", 0, 0, 0.2066]], "relaxed_in": "r²SCAN", "starting_structure": "a calculated one, made by putting other elements into a structure from the Materials Project or the Crystallography Open Database and relaxing it with the learned potential PET-OMat"}, "values": {"conductivity_W_per_m_K": 6.9, "conductivity_by_axis_W_per_m_K": {"a": 8.4, "b": 8.4, "c": 4.1}, "isotopically_pure_conductivity_W_per_m_K": 7.0, "conductivity_in_100_nm_grains_W_per_m_K": 4.3, "conductivity_by_axis_within_one_100_nm_grain_W_per_m_K": {"a": 5.5, "b": 5.5, "c": 1.9}, "frequency_below_which_heat_is_carried_in_100_nm_grains_cm-1": {"50%": 73, "90%": 261}, "percent_of_heat_by_the_lowest_three_branches_in_100_nm_grains": 49, "lattice_thermal_diffusivity_mm2_per_s": 3.4, "isochoric_heat_capacity_MJ_per_m3_K": 2.06, "heat_carriers": {"median_free_path_nm": 50, "median_speed_km_per_s": 2.6, "median_lifetime_ps": 17, "percent_of_heat_capacity_that_carries_half_the_heat": 0.98}, "heat_carriers_along_the_best_direction": {"median_speed_km_per_s": 2.2, "median_lifetime_ps": 16, "percent_of_heat_capacity_that_carries_half_the_heat": 0.8}, "heat_carriers_along_the_worst_direction": {"median_speed_km_per_s": 1.9, "median_lifetime_ps": 47, "percent_of_heat_capacity_that_carries_half_the_heat": 0.07}, "frequency_below_which_heat_is_carried_cm-1": {"50%": 56, "90%": 187}, "percent_of_heat_by_frequency_cm-1": {"0 to 50": 46, "50 to 100": 34, "100 to 150": 7, "150 to 200": 3, "200 to 250": 3, "250 to 300": 2, "over 300": 5}, "percent_of_heat_by_branch": {"1": 24, "2": 24, "3": 15, "4": 7, "5": 9, "6": 1, "7 to 33": 18}, "modes_that_carry_the_most_heat": [{"branch": 1, "at": "q = (1/11, 0, 0)", "equivalent_wavevectors": 4, "frequency_cm-1": 19, "speed_km_per_s": 2.7, "lifetime_ps": 140, "percent_of_heat": 4.1}, {"branch": 3, "at": "q = (1/11, 0, 0)", "equivalent_wavevectors": 4, "frequency_cm-1": 44, "speed_km_per_s": 5.4, "lifetime_ps": 32, "percent_of_heat": 3.8}, {"branch": 3, "at": "q = (1/11, 0, 1/3)", "equivalent_wavevectors": 8, "frequency_cm-1": 49, "speed_km_per_s": 5.2, "lifetime_ps": 19, "percent_of_heat": 3.3}, {"branch": 2, "at": "q = (0, 0, 1/3)", "equivalent_wavevectors": 2, "frequency_cm-1": 11, "speed_km_per_s": 2.2, "lifetime_ps": 680, "percent_of_heat": 3.2}, {"branch": 1, "at": "q = (0, 0, 1/3)", "equivalent_wavevectors": 2, "frequency_cm-1": 11, "speed_km_per_s": 2.2, "lifetime_ps": 680, "percent_of_heat": 3.2}, {"branch": 2, "at": "q = (1/11, 1/11, 1/3)", "equivalent_wavevectors": 8, "frequency_cm-1": 38, "speed_km_per_s": 3.1, "lifetime_ps": 54, "percent_of_heat": 3.0}, {"branch": 2, "at": "q = (1/11, 0, 1/3)", "equivalent_wavevectors": 8, "frequency_cm-1": 28, "speed_km_per_s": 3.1, "lifetime_ps": 47, "percent_of_heat": 2.9}, {"branch": 1, "at": "q = (1/11, 0, 1/3)", "equivalent_wavevectors": 8, "frequency_cm-1": 25, "speed_km_per_s": 2.7, "lifetime_ps": 47, "percent_of_heat": 2.2}], "heat_capacity_weighted_anharmonic_linewidth_percent_of_frequency": 2.5, "cubic_forces_at_classical_thermal_displacements_percent_of_harmonic": 14, "four_phonon_percent_of_heat_carrying_phonons_scattering": 6, "tunnelling_percent_of_conductivity": 4}, "ground_state": {"method": "r²SCAN", "program": "dft", "energy_above_hull_meV_per_atom": 8, "magnetic_order": "antiferromagnetic"}, "notes_on_the_results": {"notes": ["The forces are those of the antiferromagnetic state that was calculated, at 0 K. Its spins then have less symmetry than the crystal, so the fit averages the force constants over their domains, and misses the harmonic forces by 1.1%. Heat that the spins carry is left out, and so is their scattering of phonons. That scattering would lower the lattice's part, above all where the spins are disordered. In our test at 300 K, MnF₂, MnO and MnTe, and NiO and Fe₂O₃ with a U, came out at 0.7 to 1.4 times their measured conductivities, but Cr₂O₃ at 3.4 times.", "The conductivity would be 6% higher without four-phonon scattering, and unchanged in the relaxation-time approximation.", "Our own correction for the longest sound waves, which phono3py's mesh samples poorly, gives 11% of the conductivity.", "The grains' walls are taken to scatter every phonon. The conductivity in grains includes 0.29 W/(m K) of tunnelling, which was calculated again with the walls' scattering added to the modes' widths. The values by axis within one grain include tunnelling.", "Tunnelling isn't calculated again for the mean values without four-phonon scattering and with one isotope of each element, but is held at 0.29 W/(m K).", "By the fitted force constants, the lowest optical mode at Γ is 48 cm⁻¹, moving the atoms mostly perpendicular to c, with 48% of its kinetic energy on Hf and 41% on Gd; and the lowest mode of the waves that double the cell, at the zone-boundary point q = (0, 0, 1), is 25 cm⁻¹, moving the atoms mostly perpendicular to c, with 44% of its kinetic energy on Gd and 39% on Hf. Under 40 cm⁻¹ the fit can be off by tens of cm⁻¹, and can hide a weak instability. A mode can be low because its atoms are heavy, so these shares needn't show which atom is held most loosely.", "A separate calculation of its harmonic spectrum, by frozen waves, found no imaginary mode at its own wavevectors."]}, "run_times": {"this_property": ["Drawing of randomly displaced supercells: 1 s on 4 vCPUs (AMD EPYC).", "r²SCAN single point, 46 runs (spin-polarised): from 17 s (66 atoms, 4 k-points) to 83 s (110 atoms, 6 k-points) on 16 vCPUs, summing to 24 min.", "PBEsol single point (22 atoms, 36 k-points, spin-polarised): 56 s on 4 vCPUs (Intel Xeon).", "PBEsol single point (22 atoms, 120 k-points, spin-polarised): 13 s on 16 vCPUs (AMD EPYC).", "PBEsol relaxation (22 atoms, 36 k-points, spin-polarised, 6 steps): 10 s on 16 vCPUs (AMD EPYC).", "PBEsol single point with band energies, 2 runs (22 atoms, 120 k-points, spin-polarised): 19 s (bands at 10 k-points) and 33 s (bands at 75 k-points) on 16 vCPUs (AMD EPYC).", "PBEsol DFPT permittivity and Born charges with their ground state (22 atoms, 48 k-points, further k-points of its own for the field's response, spin-polarised): 1.7 min on 16 vCPUs (AMD EPYC).", "phono3py and FourPhonon, phonon Boltzmann transport with three-phonon scattering and randomly sampled four-phonon processes, after a fit of force constants to given forces (11 atoms, 726 three-phonon q-points): 3.3 min on 16 vCPUs (AMD EPYC).", "Together these used 8.2 vCPU-hours."]}}